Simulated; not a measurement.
{"formula": "CaPtZn4", "space_group": "F-43m", "property": "band gap", "method": {"name": "HSE06, without phonons or spin–orbit coupling, but for the values that name the coupling", "program": "dft", "known_error": "In our tests on nine compounds of Pd, Pt or Ir without moments, none an oxide, fluoride or chloride, HSE06 missed the measured gap by 0.3 eV on average, either way."}, "notes": ["The change that spin–orbit coupling makes to the gap is from HSE06 made self-consistent with it."], "values": {"band_gap_eV": 0.14, "gap_type": "indirect", "valence_top_at": "W", "conduction_bottom_at": "X", "least_direct_gap_eV": 1.25, "least_direct_gap_at": "W", "band_gap_with_spin_orbit_eV": 0.21, "least_direct_gap_with_spin_orbit_eV": 1.24}, "structure": {"cell": {"a": 7.196}, "sites": [["Ca", "4a", 0, 0, 0], ["Pt", "4c", 0.25, 0.25, 0.25], ["Zn", "16e", 0.6238, 0.6238, 0.6238]], "relaxed_in": "r²SCAN", "starting_structure": "a calculated one from the Alexandria database"}, "ground_state": {"method": "r²SCAN", "program": "dft", "energy_above_hull_meV_per_atom": 37, "band_gap_eV": 0.08, "band_gap_with_spin_orbit_eV": 0.13, "magnetic_order": "none"}, "run_times": {"this_property": ["HSE06 single point with band energies (6 atoms, 6×6×6 k-mesh, bands at 2 k-points): 22 s on 16 vCPUs (AMD EPYC).", "HSE06 single point (6 atoms, 4×4×4 k-mesh): 8 s on 16 vCPUs (AMD EPYC).", "HSE06+SOC single point (6 atoms, 4×4×4 k-mesh): 31 s on 16 vCPUs (AMD EPYC).", "Together these used 16 vCPU-minutes."]}}